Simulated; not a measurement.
{"formula": "Sc3Zn5", "space_group": "I4/mmm", "property": "electric field gradients and quadrupole couplings", "method": {"name": "r²SCAN", "program": "dft", "known_error": "In our tests on 74 crystals, 83 quadrupole couplings of various elements lay typically 10% from the measured ones, and within 25% four times in five, though small ones can be far off."}, "notes": ["The gradients are for atoms at rest. Vzz is the tensor's principal value of largest size. A coupling is the size of eQVzz/h, for the isotope's tabulated quadrupole moment Q (Stone, IAEA, INDC(NDS)-0833, 2021). A site's number counts its element's sites in the structure's order."], "caution": "Some of these results are doubtful; see the notes after them.", "values": {"sites": {"Sc1": {"Vzz_1e21_V_per_m2": -0.86, "asymmetry": 0.0, "Vzz_axis": "along c", "isotope": "45Sc", "quadrupole_coupling_size_MHz": 4.6, "highest_NQR_line_MHz": 0.985}, "Sc2": {"Vzz_1e21_V_per_m2": -0.73, "asymmetry": 0.0, "Vzz_axis": "along c", "isotope": "45Sc", "quadrupole_coupling_size_MHz": 3.9, "highest_NQR_line_MHz": 0.836}, "Zn1": {"Vzz_1e21_V_per_m2": 0.62, "asymmetry": 0.0, "isotope": "67Zn", "quadrupole_coupling_size_MHz": 1.83, "highest_NQR_line_MHz": 0.55}, "Zn2": {"Vzz_1e21_V_per_m2": 1.92, "asymmetry": 0.08, "isotope": "67Zn", "quadrupole_coupling_size_MHz": 5.66, "highest_NQR_line_MHz": 1.7}}}, "structure": {"cell": {"a": 4.517, "c": 13.344}, "sites": [["Sc", "2a", 0, 0, 0], ["Sc", "4e", 0, 0, 0.2624], ["Zn", "2b", 0, 0, 0.5], ["Zn", "8g", 0, 0.5, 0.1164]], "relaxed_in": "r²SCAN", "starting_structure": "a calculated one from the Alexandria database"}, "ground_state": {"method": "r²SCAN", "program": "dft", "energy_above_hull_meV_per_atom": 46, "magnetic_order": "none"}, "notes_on_the_results": {"notes": ["At Zn1 and Zn2, a coarser mesh of k-points may change the gradient by up to a quarter, or by 0.04 × 10²¹ V/m² where it is small."]}, "run_times": {"this_property": ["r²SCAN single point with electric field gradients (8 atoms, 3,087 k-points): 16 s on 16 vCPUs (Intel Xeon).", "r²SCAN single point with electric field gradients (8 atoms, 1,600 k-points): 18 s on 4 vCPUs (AMD EPYC).", "Together these used 5.5 vCPU-minutes."]}}